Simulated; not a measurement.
{"formula": "LaMn6Ga2Sn4", "space_group": "P6/mmm", "property": "relaxed structure and formation energy", "method": {"name": "r²SCAN", "program": "dft", "known_error": "On magnetic metals in our tests, it missed measured formation enthalpies by 0.08 eV per atom and volumes by 2% on average. Its competing phases and elements may have used any of our builds. Put on one zero, their energies agreed within 0.13 meV per atom in nine of ten, but about one magnetic run in fifty ended in another state."}, "notes": ["A learned potential took the relaxation's first steps, and DFT finished it. No distortion of lower symmetry was looked for, except any that an order of spins or orbitals brings, so the crystal may be unstable against one.", "The values with spin–orbit coupling rest on a further run, with no atom moved and the spins started along c. All the others leave it out.", "The hull is built from a list of measured and predicted phases of these elements, in the same method. Most of those were relaxed by a learned potential and then loosely by DFT, which in a few left the potential's cell as it was.", "In our tests the cohesive energies of 22 transition metals missed by 0.4 eV per atom on average, and a compound carries its elements' errors in proportion.", "The states at the Fermi level are averaged over about 0.1 eV.", "A label such as Sn1 counts that element's sites, in the structure's order.", "Our list of phases has no other structure of this formula, so none was compared.", "r²SCAN puts grey tin, the reference for Sn, about 0.1 eV per atom too far below white tin, the metal (against the real difference in Mehl et al., arXiv:2010.07168). So a metal's formation energy can be about 0.1 eV too high for each Sn atom, as our fit to measured intermetallics also finds, with a wide scatter. That changes its energy above the hull only where elemental Sn is a competing phase.", "r²SCAN can give a metal moments that are too large, or that the real one lacks, and can choose the wrong order.", "r²SCAN's large moments on Mn made several metals' volumes over 5% too large in our tests."], "caution": "Some of these results are doubtful; see the notes after them.", "values": {"formation_energy_eV_per_atom": -0.224, "energy_above_hull_meV_per_atom": 56, "cohesive_energy_eV_per_atom": 3.46, "band_gap_eV": 0.0, "states_at_fermi_level_per_eV_per_atom": 0.42, "unenhanced_sommerfeld_coefficient_mJ_per_K2_per_mol_of_atoms": 1.0, "density_g_per_cm3": 7.26, "volume_Å3_per_atom": 19.05, "magnetic_order": "antiferromagnetic", "kind_of_order_is_decided_in_this_method": false, "net_moment_μB_per_formula_unit": 0.0, "formation_energy_with_spin_orbit_eV_per_atom": -0.223, "band_gap_with_spin_orbit_eV": 0.0, "states_at_fermi_level_with_spin_orbit_per_eV_per_atom": 0.43, "dimensions_of_bonding": 3, "is_polar": false, "nearest_neighbours_Å": {"Mn–Ga": 2.66, "Sn–Sn": 2.84, "Mn–Sn": 2.91, "La–Sn": 3.1}, "neighbours": {"La": "2 Sn at 3.10 Å, 6 Ga at 3.25 Å and 12 Mn at 3.51 Å", "Mn": "2 Ga at 2.66 Å, 4 Mn at 2.81 Å, 4 Sn (2 at 2.91 and 2 at 2.98 Å) and 2 La at 3.51 Å [distorted icosahedron]", "Ga": "6 Mn at 2.66 Å, 3 La at 3.25 Å and 3 Ga at 3.25 Å", "Sn1": "6 Mn at 2.91 Å and 9 Sn (3 at 3.25 and 6 at 3.54 Å)", "Sn2": "7 Sn (1 at 2.84 and 6 at 3.54 Å), 6 Mn at 2.98 Å and 1 La at 3.10 Å"}, "lowest_mixture_of_other_formulas": [{"formula": "Mn3Ga", "space_group": "I4/mmm", "share_of_atoms": 0.564, "formation_energy_eV_per_atom": -0.172, "structure_is_from": "the Materials Project"}, {"formula": "La3MnSn6", "space_group": "Cmcm", "share_of_atoms": 0.256, "formation_energy_eV_per_atom": -0.69, "structure_is_from": "our own calculations"}, {"formula": "Sn", "share_of_atoms": 0.154}, {"formula": "MnGa", "space_group": "P4/mmm", "share_of_atoms": 0.026, "formation_energy_eV_per_atom": -0.236, "structure_is_from": "the Materials Project"}], "energy_above_that_mixture_meV_per_atom": 56}, "structure": {"cell": {"a": 5.625, "c": 9.037}, "sites": [["La", "1a", 0, 0, 0], ["Mn", "6i", 0.5, 0, 0.2333], ["Ga", "2c", "1/3", "2/3", 0], ["Sn", "2d", "1/3", "2/3", 0.5], ["Sn", "2e", 0, 0, 0.343]], "relaxed_in": "r²SCAN", "before_relaxation": {"source": "a guess, made by putting other elements into another crystal's structure, and relaxing or resizing it with learned potentials", "space_group": "P6/mmm", "cell": {"a": 5.682, "c": 9.04}, "sites": [["La", "1a", 0, 0, 0], ["Mn", "6i", 0.5, 0, 0.2331], ["Ga", "2c", "1/3", "2/3", 0], ["Sn", "2d", "1/3", "2/3", 0.5], ["Sn", "2e", 0, 0, 0.3413]]}}, "notes_on_the_results": {"notes": ["The formation energy is relative to double hcp La, antiferromagnetic δ-Mn (lower in r²SCAN than its usual form), α-Ga and grey Sn.", "The relaxed crystal is itself among the listed phases, one built by analogy with a form of TmMn₆Ga₂Sn₄.", "The magnetic order is undecided, since the lowest states are too close to rank with confidence.", "In its magnetic order, a distortion shifts atoms by up to 0.06 Å, which is averaged out in the structure that is given."]}, "run_times": {"relaxation_and_ground_state": ["The learned potential PET-OMat, first guess at the structure, which DFT may not use (13 atoms): 8 s on 4 vCPUs (Intel Xeon).", "r²SCAN single point, 6 runs (13 atoms, spin-polarised): from 27 s (75 k-points) to 54 s (288 k-points, light settings) on 4 vCPUs (Intel Xeon), summing to 3.8 min.", "r²SCAN single point, 13 runs (spin-polarised): from 16 s (26 atoms, 147 k-points, light settings) to 2.1 min (26 atoms, 300 k-points) on 16 vCPUs (Intel Xeon), summing to 9.8 min.", "r²SCAN relaxation, 3 runs (spin-polarised): from 14 s (13 atoms, 245 k-points, 2 steps) to 92 s (26 atoms, 96 k-points, 6 steps) on 16 vCPUs (Intel Xeon), summing to 2.2 min.", "r²SCAN single point with band energies (26 atoms, 300 k-points, bands at 108 k-points, spin-polarised): 7.7 min on 16 vCPUs (Intel Xeon).", "r²SCAN single point with density of states (26 atoms, 45 k-points, 360-point k-mesh for the density of states, spin-polarised): 41 s on 16 vCPUs (AMD EPYC).", "r²SCAN+SOC single point with density of states (26 atoms, 45 k-points, 360-point k-mesh for the density of states): 3.3 min on 16 vCPUs (Intel Xeon).", "Together these used 6.6 vCPU-hours."]}}